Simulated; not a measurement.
{"formula": "MgBeSn2As4", "space_group": "I-4", "property": "second-order optical susceptibility", "method": {"name": "r²SCAN perturbation theory to third order, for the electrons at low frequency with the ions held, on the structure from r²SCAN+rVV10", "program": "The DFT code, with our own scripts for the figures over directions", "known_error": "In our tests on CdTe, ZnGeP₂, GaAs and ZnO, whose gaps in r²SCAN are under 1.5 eV, the largest entries were 1.2, 1.2, 1.35 and 3.2 times those measured with infrared light (ZnO's by Zu et al., arXiv:2304.14532), and a smaller entry was far rougher."}, "notes": ["The response has local fields but no excitons, and keeps r²SCAN's own gap, which is about 0.9 eV on its k-mesh, though a mesh can miss the band edges.", "d is half of χ⁽²⁾, in Voigt's notation with x, y and z along a, b and c. Symmetry, and Kleinman's at low frequency, gives the entries that aren't listed, and all change sign in the inverted crystal.", "A powder's d is Kurtz and Perry's root mean square over orientations, which ignores phase matching. The largest d is a size, without its sign.", "The values leave out spin–orbit coupling.", "The remaining notes are on the crystal's structure and ground state.", "With spin–orbit coupling a gap in r²SCAN+rVV10 is usually too narrow, so it needn't be nearer the real one than the gap without."], "caution": "The crystal's structure or ground state is in some doubt; see the notes after the results.", "values": {"powder_d_pm_per_V": 67.4, "largest_d_with_pump_and_harmonic_polarised_alike_pm_per_V": 92.1, "light_polarised_for_that_d": "at θ = 55° from z and φ = 32° from x", "d_pm_per_V": {"d14": 72.2, "d31": 33.9}, "refractive_indices_for_light_polarised": {"across c": 3.312, "along c": 3.306}, "miller_ratio_pm_per_V": 0.068}, "structure": {"cell": {"a": 5.787, "c": 11.729}, "sites": [["Mg", "2a", 0, 0, 0], ["Be", "2c", 0, 0.5, 0.25], ["Sn", "2b", 0, 0, 0.5], ["Sn", "2d", 0, 0.5, 0.75], ["As", "8g", 0.2217, 0.273, 0.1341]], "relaxed_in": "r²SCAN+rVV10", "starting_structure": "a calculated one from the Open Quantum Materials Database"}, "ground_state": {"method": "r²SCAN+rVV10", "program": "dft", "energy_above_hull_meV_per_atom": 23, "magnetic_order": "none"}, "notes_on_the_results": {"notes": ["Miller's ratio is the powder's d over the cube of the mean linear susceptibility. The run bounds its own numerical error at 0.01 pm/V in an entry of d.", "The remaining notes are on the crystal's structure and ground state.", "At its size, the gap in r²SCAN+rVV10 is typically 20 to 40% too narrow, by our tests, and can be under half the real one."]}, "run_times": {"this_property": ["r²SCAN DFPT Raman tensors and χ⁽²⁾ with their ground state (8 atoms, 4×4×4 k-mesh, 11×11×11 k-mesh for the density and further k-points of its own for the field's response): 14 min on 16 vCPUs (AMD EPYC)."]}}